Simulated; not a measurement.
{"formula": "Ba3AgNb2O9", "space_group": "C2/m", "property": "relaxed structure and formation energy", "method": {"name": "r²SCAN", "program": "dft", "known_error": "On oxides and halides in our tests, it missed measured formation enthalpies by 0.07 eV per atom and volumes by 1% on average. Its competing phases and elements may have used one too. Put on one zero, their energies agreed within 0.13 meV per atom in nine of ten, but about one magnetic run in fifty ended in another state."}, "notes": ["A learned potential took the relaxation's first steps, and DFT finished it. No distortion of lower symmetry was looked for, except any that an order of spins or orbitals brings, so the crystal may be unstable against one.", "The hull is built from a list of measured and predicted phases of these elements, in the same method. Most of those were relaxed by a learned potential and then loosely by DFT, which in a few left the potential's cell as it was.", "In our tests the cohesive energies of 22 transition metals missed by 0.4 eV per atom on average, and a compound carries its elements' errors in proportion.", "A label such as Ba1 counts that element's sites, in the structure's order.", "The formation energy is relative to fcc Ag, bcc Ba, bcc Nb and O₂ molecules.", "Our list of phases has no other structure of this formula, so none was compared.", "Its gap is called direct or indirect in the zone of the magnetic cell, which is twice as large as the crystal's primitive cell and folds its bands.", "r²SCAN can choose the wrong magnetic order, or give one to a crystal that really has none."], "caution": "Some of these results are doubtful; see the notes after them.", "structure": {"cell": {"a": 10.348, "b": 5.785, "c": 7.293, "beta": 93.5}, "sites": [["Ag", "2a", 0, 0, 0], ["Ba", "2c", 0, 0, 0.5], ["Ba", "4i", 0.3318, 0, 0.1657], ["Nb", "4i", 0.3383, 0, 0.6694], ["O", "2d", 0, 0.5, 0.5], ["O", "4f", 0.25, 0.25, 0.5], ["O", "4i", 0.1952, 0, 0.8164], ["O", "8j", 0.0743, 0.2591, 0.1888]], "relaxed_in": "r²SCAN", "before_relaxation": {"source": "a calculated one from the Alexandria database", "space_group": "P-3m1", "cell": {"a": 5.959, "c": 7.377}, "sites": [["Ag", "1a", 0, 0, 0], ["Ba", "1b", 0, 0, 0.5], ["Ba", "2d", "1/3", "2/3", 0.165], ["Nb", "2d", "1/3", "2/3", 0.6695], ["O", "3f", 0.5, 0, 0.5], ["O", "6i", 0.1761, 0.8239, 0.8135]]}}, "values": {"formation_energy_eV_per_atom": -2.778, "energy_above_hull_meV_per_atom": 24, "cohesive_energy_eV_per_atom": 5.94, "band_gap_eV": 0.72, "gap_is_direct": false, "least_direct_gap_eV": 0.92, "density_g_per_cm3": 6.48, "volume_Å3_per_atom": 14.52, "magnetic_order": "antiferromagnetic", "kind_of_order_is_decided_in_this_method": true, "net_moment_μB_per_formula_unit": 0.0, "dimensions_of_bonding": 3, "is_polar": false, "nearest_neighbours_Å": {"Nb–O": 1.88, "Ag–O": 2.15, "Ba–O": 2.84}, "neighbours": {"Ag": "6 O (4 at 2.15 and 2 at 2.49 Å) [AgO₆ octahedron, uneven bonds, angles 86 to 94°]", "Ba1": "12 O at 2.86 to 2.97 Å [BaO₁₂ cuboctahedron]", "Ba2": "12 O at 2.84 to 3.14 Å [BaO₁₂ cuboctahedron]", "Nb": "6 O at 1.88 to 2.14 Å [NbO₆ octahedron, uneven bonds]", "O1 and O2": "2 Nb at 2.08 to 2.14 Å (180° apart) and 4 Ba at 2.89 to 3.00 Å", "O3": "1 Nb at 1.88 Å, 1 Ag at 2.49 Å (Nb–O–Ag 178°) and 4 Ba (1 at 2.84, 2 at 2.91 and 1 at 2.97 Å)", "O4": "1 Nb at 1.93 Å, 1 Ag at 2.15 Å (Nb–O–Ag 171°) and 4 Ba at 2.86 to 3.14 Å"}, "shortest_distances_of_other_pairs_Å": {"Ba–Nb": 3.55, "Ag–Ba": 3.57}, "lowest_mixture_of_other_formulas": [{"formula": "Ba5Nb4O15", "space_group": "P-3m1", "share_of_atoms": 0.8, "formation_energy_eV_per_atom": -3.21, "structure_is_from": "the Materials Project"}, {"formula": "BaAg2O4", "space_group": "I4_1/a", "share_of_atoms": 0.087, "formation_energy_eV_per_atom": -1.074, "structure_is_by_analogy": true}, {"formula": "BaAgO2", "space_group": "P4/mmm", "share_of_atoms": 0.067, "formation_energy_eV_per_atom": -1.62, "structure_is_from": "the Materials Project"}, {"formula": "BaAg6O4", "space_group": "Pnna", "share_of_atoms": 0.046, "formation_energy_eV_per_atom": -0.687, "structure_is_from": "the Materials Project"}], "energy_above_that_mixture_meV_per_atom": 24}, "notes_on_the_results": {"notes": ["The crystal's relaxation began in space group P-3m1 with 15 atoms in the primitive cell, and didn't keep that symmetry.", "Through its 6 O, Ag shares faces with 8 Ba, and corners with 6 Nb. Through its 12 O, Ba1 shares faces with 2 Ag, 6 Ba and 6 Nb, and corners with 12 Ba. Through its 12 O, Ba2 shares faces with 3 Ag, 6 Ba and 5 Nb, and corners with 12 Ba. Through its 6 O, Nb shares faces with 8 Ba, and corners with 3 Ag and 3 Nb (Nb–O–Nb 180°).", "The starting structure's symmetry leaves electrons in a partly filled degenerate level, so strains that split it were tried too, and led to this state.", "Without a U, the gap in r²SCAN of a compound with moments on an open d shell can be several times too narrow."]}, "run_times": {"relaxation_and_ground_state": ["The learned potential PET-MAD, first guess at the structure, which DFT may not use (15 atoms): 11 s on 4 vCPUs (Intel Xeon).", "r²SCAN single point, 6 runs (15 atoms): from 10 s (144 k-points, light settings) to 24 s (144 k-points, spin-polarised, light settings) on 4 vCPUs (AMD EPYC), summing to 1.7 min.", "r²SCAN single point, 30 runs (spin-polarised): from 8 s (30 atoms, 72 k-points, light settings) to 63 s (60 atoms, 144 k-points) on 16 vCPUs (AMD EPYC), summing to 8.7 min.", "r²SCAN relaxation, 2 runs (15 atoms, spin-polarised): 14 s (240 k-points, 5 steps) and 37 s (180 k-points, 10 steps) on 16 vCPUs (AMD EPYC).", "r²SCAN single point with band energies, 3 runs (30 atoms, 96 k-points, spin-polarised): from 48 s (bands at 30 k-points) to 1.8 min (bands at 179 k-points) on 16 vCPUs (AMD EPYC), summing to 3.9 min.", "Together these used 3.7 vCPU-hours."]}}